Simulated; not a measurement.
{"material": "amorphous Hf₃₁Ti₂₈Al₂₃Y₁₈ oxide", "family": "amorphous high-κ oxides", "design": {"base": "Al", "second": "Hf", "second_percent": 31, "third": "Y", "third_percent": 18, "fourth": "Ti", "fourth_percent": 28, "nitrogen": 0}, "nominal_atomic_percent": {"Al": 8.23, "Hf": 11.09, "O": 64.22, "Ti": 10.02, "Y": 6.44}, "method": "One cell of this glass, which learned potentials quenched from the melt and DFT then relaxed. One cell's values scatter about the glass's. Springs kept the hot anions from pairing. So fast a quench leaves more disorder than a real glass has, and the composition may really crystallise or unmix. VASP then calculated the cells in r²SCAN+rVV10 at one k-point, without spin. A cell counts as relaxed if no force is over 0.15 eV/Å. A learned potential proposes how the ions follow a strain or a field, and directions in which it slides are pinned. That can leave one cell's modulus a fifth too high. The moduli are Voigt's averages, an upper bound. Neighbours are counted within 1.32 times the cation's usual distance to its three nearest anions, and their means are over the cations. The mean bond length averages each kind of bond's median. The formation energy is from the elements' crystals and molecules, whose runs had their own cutoff and k-meshes, with no correction. The electrons' responses are plain r²SCAN's. The spectrum is of independent electrons on a finer mesh, with the empty bands raised by HSE06's shift. Tauc's line is fitted where α is 30,000 to 200,000 per cm, and no gap is given where it ends well below the cells' lowest transitions. The index is at 633 nm, from ε∞ in a finite field, with that spectrum's dispersion.", "check_against_measurements": {"summary": "Against measurements on dense films and bulk glasses of oxides and oxynitrides, this method's mean error, and its root-mean-square error in a change, were: density 1% low and 5% (45 cases); Young's modulus 18% low and 21% (29 cases); index 1% high and 3% (34 cases); dielectric constant κ 3% low and 37% (76 cases); Tauc gap 13% low and 23% (31 cases, and 1 with no value). Over amorphous materials of all sorts, they were 1% high and 2% for 50 bond lengths, and 1% high and 13% for 53 coordination numbers. No formation energy or thermal conductivity was compared.", "properties": {"density": {"bar": "met", "least_change_taken_as_resolved": "12%"}, "Young's modulus": {"bar": "missed, with an error in a change of 21% (23% among films), against a bar of 11% and 64% for predicting no change", "least_change_taken_as_resolved": "26%"}, "refractive index": {"bar": "missed, with an error in a change of 4.1% among films, against a bar of 3.5% and 19% for predicting no change", "least_change_taken_as_resolved": "7%"}, "dielectric constant κ": {"bar": "missed, with an error in a change of 37% (45% among films), against a bar of 15% and 90% for predicting no change", "least_change_taken_as_resolved": "57%"}, "Tauc gap": {"bar": "missed, with an error in a change of 23%, against a bar of 9% and 39% for predicting no change", "least_change_taken_as_resolved": "26%"}, "mean bond length": {"bar": "missed, with an error in a change of 2.7% among films, against a bar of 2% and 22% for predicting no change", "least_change_taken_as_resolved": "4%"}, "mean coordination number": {"bar": "missed, with an error in a change of 13% (15% among films), against a bar of 10% and 69% for predicting no change", "least_change_taken_as_resolved": "17%"}}}, "atoms_in_the_cell": {"Al": 8, "Hf": 11, "O": 63, "Ti": 10, "Y": 6}, "density_g_per_cm3": 5.868, "youngs_modulus_gpa": 141.641, "mean_coordination": 5.6, "mean_bond_length_angstrom": 2.046, "formation_energy_ev_per_atom": -3.529, "static_dielectric_constant": 18.113, "refractive_index": 2.063, "tauc_gap_ev": 4.422, "bulk_modulus_gpa": 121.951, "shear_modulus_gpa": 54.209, "electronic_dielectric_constant": 4.106, "hse06_gap_between_levels_at_gamma_ev": 4.277, "failures": [], "structure_from_the_learned_potential": {"cubic_cell_side_angstrom": 10.6, "positions_angstrom": {"Al": [[7.583, 10.044, 0.423], [2.854, 9.997, 9.229], [5.437, 3.046, 7.609], [9.311, 5.596, 4.981], [4.905, 6.681, 7.4], [4.856, 8.31, 10.469], [6.487, 4.169, 4.741], [9.163, 6.234, 10.54]], "Hf": [[0.723, 1.199, 8.569], [6.074, 10.286, 8.016], [1.092, 8.062, 4.608], [5.682, 5.456, 10.39], [0.341, 3.028, 5.124], [2.909, 7.148, 1.894], [4.663, 2.99, 2.729], [3.091, 1.022, 5.945], [1.328, 1.982, 1.172], [4.436, 10.225, 2.07], [3.347, 5.667, 4.874]], "O": [[7.026, 8.759, 6.907], [9.572, 7.574, 9.467], [9.955, 4.296, 3.677], [5.17, 1.339, 1.534], [8.071, 1.168, 0.579], [1.661, 5.713, 8.245], [4.987, 7.027, 9.185], [0.236, 0.194, 1.656], [1.353, 8.374, 2.5], [7.262, 0.761, 6.671], [4.779, 6.813, 1.063], [10.309, 9.611, 4.163], [1.956, 8.483, 9.233], [4.571, 9.664, 9.24], [4.279, 1.723, 4.36], [10.346, 6.695, 4.045], [7.849, 0.231, 3.259], [2.133, 5.565, 3.033], [7.678, 8.222, 4.208], [3.763, 2.666, 7.071], [2.398, 3.592, 9.388], [1.299, 1.215, 5.097], [3.041, 2.918, 1.57], [5.209, 4.115, 8.989], [2.096, 4.085, 5.361], [2.373, 0.277, 7.739], [8.19, 3.076, 8.472], [8.732, 9.031, 1.347], [8.589, 3.671, 0.996], [0.591, 8.555, 6.737], [1.032, 2.814, 7.212], [2.401, 0.872, 10.224], [6.691, 2.823, 3.555], [3.363, 7.549, 3.898], [7.56, 9.851, 9.27], [9.64, 4.313, 6.245], [4.781, 10.391, 6.257], [0.767, 4.07, 1.175], [6.593, 6.067, 7.261], [9.01, 2.104, 5.026], [5.355, 3.958, 1.058], [9.714, 0.937, 7.393], [5.195, 7.139, 5.504], [3.419, 8.933, 0.855], [7.551, 5.813, 10.094], [10.044, 4.966, 9.607], [2.562, 9.681, 4.964], [5.171, 9.626, 3.813], [0.429, 2.106, 3.074], [8.941, 6.888, 6.38], [10.56, 10.147, 9.356], [9.916, 6.496, 1.46], [1.793, 6.398, 0.39], [4.873, 4.566, 4.07], [3.621, 8.046, 7.106], [3.912, 5.266, 6.845], [5.591, 1.568, 8.622], [5.978, 9.37, 0.865], [7.566, 5.508, 4.669], [1.85, 6.66, 5.812], [2.618, 0.473, 2.5], [6.543, 3.248, 6.259], [10.569, 2.208, 10.171]], "Ti": [[8.459, 2.101, 6.779], [8.704, 9.252, 3.213], [7.188, 7.289, 5.802], [1.232, 4.939, 10.037], [8.732, 2.609, 10.244], [0.315, 5.359, 2.478], [2.436, 4.074, 7.41], [1.869, 7.555, 7.598], [1.035, 0.217, 3.361], [4.21, 8.782, 5.23]], "Y": [[8.524, 5.292, 7.918], [9.274, 9.05, 7.883], [4.272, 2.442, 10.255], [8.671, 2.268, 2.709], [6.292, 0.816, 4.723], [0.282, 8.745, 0.428]]}}, "structure_relaxed_by_dft": {"cubic_cell_side_angstrom": 10.592, "positions_angstrom": {"Al": [[7.563, 10.017, 0.42], [2.835, 9.984, 9.233], [5.429, 3.055, 7.604], [9.304, 5.596, 4.968], [4.903, 6.673, 7.4], [4.84, 8.299, 10.464], [6.488, 4.146, 4.726], [9.174, 6.267, 10.516]], "Hf": [[0.754, 1.244, 8.581], [6.053, 10.277, 8.014], [1.07, 8.057, 4.612], [5.697, 5.46, 10.396], [0.346, 3.035, 5.107], [2.91, 7.148, 1.899], [4.657, 2.983, 2.726], [3.09, 1.018, 5.943], [1.317, 1.992, 1.188], [4.419, 10.212, 2.071], [3.369, 5.676, 4.868]], "O": [[6.974, 8.738, 6.895], [9.588, 7.604, 9.451], [9.942, 4.304, 3.671], [5.154, 1.331, 1.533], [8.046, 1.142, 0.587], [1.685, 5.688, 8.239], [4.993, 7.026, 9.178], [0.183, 0.233, 1.687], [1.358, 8.392, 2.511], [7.284, 0.713, 6.665], [4.768, 6.809, 1.065], [10.29, 9.609, 4.174], [1.955, 8.459, 9.22], [4.555, 9.659, 9.244], [4.265, 1.718, 4.358], [10.321, 6.704, 4.037], [7.842, 0.216, 3.258], [2.131, 5.568, 3.052], [7.658, 8.212, 4.193], [3.758, 2.655, 7.078], [2.36, 3.539, 9.372], [1.303, 1.212, 5.082], [3.036, 2.922, 1.568], [5.201, 4.125, 8.987], [2.106, 4.089, 5.371], [2.379, 0.281, 7.744], [8.191, 3.076, 8.452], [8.719, 9.016, 1.338], [8.565, 3.646, 0.981], [0.598, 8.556, 6.724], [1.028, 2.793, 7.179], [2.374, 0.863, 10.232], [6.695, 2.807, 3.538], [3.392, 7.548, 3.88], [7.551, 9.838, 9.259], [9.672, 4.336, 6.231], [4.775, 10.393, 6.259], [0.759, 4.067, 1.188], [6.588, 6.051, 7.248], [9.017, 2.099, 5.032], [5.35, 3.953, 1.055], [9.726, 0.927, 7.406], [5.174, 7.121, 5.5], [3.399, 8.923, 0.851], [7.568, 5.823, 10.079], [10.053, 4.992, 9.591], [2.561, 9.662, 4.96], [5.163, 9.642, 3.818], [0.437, 2.133, 3.086], [8.93, 6.89, 6.364], [10.579, 10.164, 9.349], [9.933, 6.51, 1.443], [1.824, 6.357, 0.4], [4.873, 4.553, 4.071], [3.615, 8.041, 7.097], [3.919, 5.255, 6.841], [5.603, 1.574, 8.606], [5.962, 9.355, 0.872], [7.559, 5.492, 4.671], [1.852, 6.657, 5.8], [2.597, 0.482, 2.488], [6.522, 3.206, 6.233], [10.541, 2.216, 10.18]], "Ti": [[8.464, 2.064, 6.786], [8.697, 9.234, 3.206], [7.177, 7.278, 5.796], [1.238, 4.919, 10.025], [8.699, 2.573, 10.228], [0.317, 5.364, 2.472], [2.436, 4.069, 7.378], [1.869, 7.544, 7.591], [1.027, 0.22, 3.373], [4.211, 8.777, 5.219]], "Y": [[8.527, 5.285, 7.903], [9.281, 9.091, 7.87], [4.27, 2.444, 10.249], [8.676, 2.238, 2.69], [6.298, 0.818, 4.725], [0.279, 8.777, 0.426]]}}, "run_times": ["melt and quench on the learned potential PET-MAD-S 1.6 (with VASP's single points, to correct its pressure), 6 runs (98 to 103 atoms): 5,067 to 11,330 s each on 4 vCPUs (AMD EPYC, Intel Xeon).", "r²SCAN+rVV10 relaxation in VASP, 6 runs (98 to 103 atoms): 380 to 2,079 s each on 16 vCPUs (AMD EPYC, Intel Xeon).", "r²SCAN response to a field in VASP, 4 runs (98 to 103 atoms): 1,486 to 2,116 s each on 16 vCPUs (AMD EPYC).", "r²SCAN+rVV10 force constants in VASP, 4 runs (98 to 103 atoms): 731 to 1,111 s each on 16 vCPUs (AMD EPYC, Intel Xeon).", "r²SCAN+rVV10 elastic constants in VASP, 6 runs (98 to 103 atoms): 1,258 to 2,578 s each on 16 vCPUs (AMD EPYC).", "HSE06 levels in VASP, 4 runs (98 to 103 atoms): 274 to 388 s each on 16 vCPUs (AMD EPYC).", "r²SCAN optical spectrum in VASP, 4 runs (98 to 103 atoms): 544 to 746 s each on 16 vCPUs (AMD EPYC, Intel Xeon)."]}